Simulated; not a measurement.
{"formula": "Sc3ZnAl3Ge2", "space_group": "P-62m", "property": "surface energy and work function", "of": {"face": "(1 1 -2 0)", "terminations": ["half a plane of Al, with ZnGe2 at 0.83 Å beneath it as cut", "half a plane of Al, with Al at 0.90 Å beneath it as cut"]}, "method": {"name": "r²SCAN on a slab", "program": "dft", "known_error": "In our r²SCAN tests, work functions were 0.2 eV too low on average and up to 0.7 (37 faces of 16 crystals), and five elements' mean surface energies within 21% of measurement; compounds' are untested."}, "notes": ["The surface stress is rough: in our test on one face of a metal, it went from 0.8 to 1.9 N/m with the mesh and the thickness.", "The cut leaves half of one plane on each side, and a face that ends in a whole plane can have very different values.", "The cut breaks 17.2 Sc–Al (3.09 to 3.12 Å), 8.6 Al–Ge (2.62 Å), 8.6 Sc–Ge (2.86 Å), 8.6 Sc–Sc (3.60 Å), 4.3 Zn–Al (2.58 Å), 2.2 Al–Al (2.88 Å) and 2.2 Sc–Zn (2.72 Å) bonds per nm², for the two new faces together.", "The slab's two sides differ, so its energy and stress are their means, and any pair of numbers is in the order of the terminations.", "The slab is bare and stoichiometric. A learned potential (PET-OMat) chose its cut and starting positions, from which r²SCAN relaxed it, with its middle held. A reconstruction may have been missed, and no other thickness was tried."], "structure": {"cell": {"a": 6.797, "c": 3.948}, "sites": [["Sc", "3f", 0.4003, 0, 0], ["Zn", "1a", 0, 0, 0], ["Al", "3g", 0.7551, 0, 0.5], ["Ge", "2d", "1/3", "2/3", 0.5]], "relaxed_in": "r²SCAN", "starting_structure": "a calculated one from the Alexandria database", "slab": {"atoms": 72, "thickness_A": 13.6, "surface_cell": {"a": 7.9, "b": 11.77, "gamma": 90.0}}}, "values": {"mean_surface_energy_J_per_m2": 1.32, "work_function_eV": [4.34, 4.22], "mean_tensile_surface_stress_averaged_over_directions_N_per_m": 1.0, "outer_atoms_move_out_from_slab_middle_A": [{"Al": -0.26}, {"Al": -0.12}]}, "ground_state": {"method": "r²SCAN", "program": "dft", "energy_above_hull_meV_per_atom": 6, "magnetic_order": "none"}, "notes_on_the_results": {"notes": ["Another cut of this face gives 1.28 J/m², as the mean of its two sides."]}, "run_times": {"this_property": ["The learned potential PET-OMat, first guess at the structure, which DFT may not use (9 atoms): 8 s on 4 vCPUs (AMD EPYC).", "The learned potential PET-OMat, screening and relaxations of candidate slabs, 4 runs (at most 112 atoms): from 26 s (1 face) to 4.9 min (11 faces) on 16 vCPUs (AMD EPYC), summing to 7.5 min.", "r²SCAN relaxation in a fixed cell, 4 runs (cell with vacuum): from 29 s (27 atoms, 36 k-points, 5 steps) to 2.0 min (72 atoms, 20 k-points, 4 steps) on 16 vCPUs (Intel Xeon), summing to 4.5 min.", "r²SCAN single point, 5 runs: from 15 s (27 atoms, 64 k-points, cell with vacuum) to 1.9 min (72 atoms, 35 k-points, cell with vacuum) on 16 vCPUs (Intel Xeon), summing to 4.3 min.", "r²SCAN single point, 3 runs (9 atoms): from 34 s (1,088 k-points) to 2.0 min (1,344 k-points) on 4 vCPUs (Intel Xeon), summing to 3.8 min.", "Together these used 4.6 vCPU-hours.", "These runs were for 4 cuts of its faces together."]}}